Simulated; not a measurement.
{"material": "amorphous SiO₂/largely crystalline HfO₂ with an oxide layer of 75% Ge and 25% Sr", "family": "dipole layers between amorphous silica and largely crystalline hafnia", "design": {"dopant": "Ge", "codopant": "Sr", "share": 25}, "added_cations_1e14_per_cm2": {"Ge": 5.44, "Sr": 1.81}, "method": "Learned potentials made this structure. NEP89 quenched the two films, and PET-MAD relaxed them, and then, with every mass set to 25 u, melted the middle of the stack at 5000 K, held it at 3200 K for 4.5 ps, cooled it to 1400 K in 9 ps and then to 100 K, and relaxed it. r²SCAN at 500 eV (PAW, Γ point, dipole correction) then relaxed it for up to 12 steps, towards 0.12 eV/Å. Atoms tagged 0 stayed where the potentials put them, and those tagged 2 moved as one body. The undoped stacks' and crystalline oxides' values were calculated beforehand in the DFT code, with the same PAW files. A threshold shift is the vacuum step of a blank, which is the same stack with a layer of HfO₂, less this stack's.", "check_against_measurements": "This method missed its check: for six elements, differences between mean shifts were 0.32 V off, where 0.25 was allowed and predicting no change gives 0.44. That supports a large change's direction, and not its size. The other quantities are unchecked. No measured shift was compared for Ge. Measured with Sr alone, in other stacks: the most negative of five caps of unknown dose (Kirsch et al., Applied Physics Letters, 2008), whose shifts were 0.25 to 0.6 V in size (Sivasubramani et al., VLSI Symposium 2007).", "limits": "There is no silicon channel, gate metal or fixed charge, and the layer was put at the interface by hand. The potentials have no explicit long-range electrostatics. PET-MAD's energies favour large dipoles more than r²SCAN's do, so it probably exaggerates differences between layers. The slab's free faces can set its gap. The melt's height is fixed by an assumed volume for each oxide, which the added thickness mostly repeats.", "note": "This is one small glass. Its step scatters from glass to glass by 0.6 to 1.2 V, depending on the layer, so only the mean of many is a prediction. A state's shares are as the DFT code divides it among the atoms, and another division would give other shares.", "zero_of_the_shifts": "The blank only adds HfO₂ to HfO₂, which should shift nothing, yet its vacuum step lies 0.26 ± 0.05 V from that of the stack with no layer, for an unknown cause. So the zero of these shifts is unsure by about that much, and those from the blank were mostly more negative than the measured ones.", "threshold_shift_of_all_cells_V": {"mean": -0.5, "standard_error": 0.07, "cells": 128, "mean_from_the_stack_with_no_layer": -0.235}, "r2SCAN": {"vacuum_step_hafnia_less_silica_eV": -2.445, "slab_gap_eV": 3.681, "highest_filled_state_shares": {"O": 0.94, "Si": 0.04, "Hf": 0.0, "Sr": 0.02, "Ge": 0.0}, "lowest_empty_state_shares": {"O": 0.45, "Si": 0.0, "Hf": 0.47, "Sr": 0.01, "Ge": 0.07}, "threshold_shift_V": 1.697, "largest_force_left_eV_per_angstrom": 0.09, "dopants": {"Ge": {"effective_coordination_number": 4.4, "oxygen_bond_angstrom": 1.79, "share_of_its_oxygens_on_Si": 0.27, "share_of_its_oxygens_on_Hf": 0.55}, "Sr": {"effective_coordination_number": 3.84, "oxygen_bond_angstrom": 2.465, "share_of_its_oxygens_on_Si": 0.25, "share_of_its_oxygens_on_Hf": 0.38}}, "Si_O_Si_bridges": 43, "oxygens_on_one_Si": 10, "O_O_bonds": 0}, "structure_from_the_learned_potentials": {"cell_angstrom": [10.5, 10.5, 29.0], "elements": "O Si Si O Si Si O O O O O O O O Si Si O Si O O Si O Si O O O O O O O O O Si Si Si Si O Si O O O O O O O O O Si Si Si O O Si O Si Si Si O O Si O Si O O O O O O O O Si O O O O Hf O Hf Hf O O Hf O O Hf O O O O O O O O O Hf O O O O Hf Hf O Hf Hf Hf O O Hf O Hf O O Hf Hf Hf O Hf O Hf Hf O Hf O O O O O O O O O O O O Hf O O Hf O O Hf Hf O O Sr O O Ge O O Ge Sr O O O O O Ge O O Ge O O O Ge Ge", "tags": "0011110101001001111010101000011110000011100111111000010001011110000010012121122121112112222211121212122112222122222112121111111221211112222112121111111111111111111111", "positions_angstrom": [[3.792, 8.636, 7.59], [7.759, 6.128, 5.857], [9.752, 1.146, 9.365], [5.372, 9.012, 12.316], [10.45, 8.743, 8.81], [2.101, 9.314, 10.89], [2.529, 9.743, 5.661], [3.975, 5.155, 9.77], [0.84, 8.974, 7.464], [9.584, 7.418, 8.771], [9.82, 1.981, 7.992], [0.315, 0.647, 5.972], [0.923, 8.616, 10.085], [5.934, 2.507, 5.566], [5.158, 8.145, 8.331], [7.484, 2.524, 11.081], [1.041, 9.171, 16.064], [3.2, 1.04, 9.014], [4.355, 1.011, 12.21], [5.305, 6.587, 7.949], [0.882, 1.2, 11.916], [7.894, 6.068, 7.468], [4.865, 5.061, 11.122], [7.062, 10.428, 5.521], [6.343, 2.693, 9.905], [6.581, 5.103, 5.409], [7.075, 1.338, 7.719], [5.059, 8.904, 5.283], [7.426, 7.683, 5.448], [5.061, 8.131, 9.923], [2.971, 8.163, 11.57], [6.135, 0.129, 10.063], [7.944, 5.268, 11.145], [0.003, 4.905, 5.996], [1.467, 10.311, 6.745], [2.9, 5.617, 5.79], [6.392, 8.9, 7.588], [5.436, 4.038, 5.874], [4.308, 3.754, 11.934], [4.748, 6.43, 12.041], [8.567, 1.61, 10.316], [0.161, 3.307, 5.842], [8.515, 2.015, 5.67], [6.387, 5.156, 10.642], [1.505, 10.199, 12.132], [0.565, 1.363, 10.331], [3.144, 2.259, 10.091], [6.989, 2.046, 18.05], [6.082, 1.366, 8.992], [7.073, 1.446, 6.1], [10.377, 5.223, 7.595], [4.625, 1.343, 8.298], [3.629, 8.592, 5.954], [8.848, 5.107, 9.788], [6.535, 8.962, 5.95], [9.963, 1.967, 6.372], [4.356, 5.309, 8.214], [10.072, 1.267, 12.853], [9.2, 5.596, 5.274], [3.547, 2.327, 11.67], [3.054, 10.196, 9.921], [4.55, 7.934, 11.437], [9.557, 10.082, 9.012], [1.372, 5.433, 5.322], [4.016, 4.548, 5.203], [2.956, 5.472, 7.415], [5.168, 4.098, 7.489], [2.117, 0.875, 7.819], [9.167, 9.382, 14.363], [3.246, 7.139, 5.382], [9.157, 5.873, 8.447], [6.808, 1.726, 12.299], [4.287, 7.526, 23.797], [0.108, 1.936, 15.986], [0.79, 10.34, 23.752], [3.149, 5.314, 16.417], [4.432, 1.094, 19.743], [0.789, 3.72, 22.262], [4.29, 8.972, 22.275], [9.537, 7.363, 16.546], [6.042, 5.135, 21.781], [2.618, 5.218, 19.762], [10.205, 4.39, 17.644], [4.234, 9.061, 20.182], [4.289, 3.72, 22.265], [0.124, 6.924, 14.283], [2.766, 9.273, 18.132], [6.041, 10.385, 21.791], [0.788, 5.086, 23.737], [7.787, 10.34, 23.752], [7.791, 5.087, 23.738], [2.54, 5.134, 21.781], [7.902, 4.038, 20.202], [7.578, 1.156, 19.326], [0.837, 8.142, 17.983], [7.787, 2.282, 23.793], [9.181, 4.188, 15.003], [7.787, 7.527, 23.796], [2.744, 1.809, 16.777], [6.038, 6.382, 23.367], [0.073, 5.461, 15.694], [4.287, 2.28, 23.796], [0.789, 8.974, 22.278], [2.618, 0.094, 19.726], [5.949, 10.336, 19.535], [2.54, 2.606, 21.98], [9.539, 7.859, 21.986], [7.789, 8.973, 22.276], [9.538, 10.386, 21.796], [6.111, 4.944, 19.67], [6.038, 7.859, 21.984], [2.538, 10.386, 21.793], [9.538, 6.381, 23.367], [9.537, 1.139, 23.376], [2.539, 6.382, 23.367], [0.78, 9.536, 20.017], [9.513, 5.066, 19.44], [0.789, 2.282, 23.792], [9.434, 0.06, 19.635], [6.038, 1.135, 23.374], [5.651, 8.773, 18.187], [8.119, 7.861, 18.04], [7.609, 9.944, 12.474], [4.206, 3.934, 20.106], [10.213, 1.642, 18.892], [2.222, 1.918, 19.168], [7.728, 9.115, 19.982], [9.538, 2.607, 21.982], [4.293, 10.338, 23.749], [4.156, 7.174, 16.928], [4.29, 5.086, 23.738], [2.251, 7.136, 19.278], [9.884, 6.995, 19.051], [6.088, 3.302, 18.545], [0.932, 2.626, 17.682], [9.54, 5.134, 21.78], [6.037, 2.607, 21.981], [7.788, 3.721, 22.263], [2.54, 7.86, 21.985], [5.78, 1.031, 17.625], [4.047, 2.562, 18.084], [2.539, 1.137, 23.375], [7.487, 6.101, 18.748], [0.789, 7.526, 23.796], [7.238, 7.794, 13.613], [4.751, 9.424, 15.218], [8.174, 3.783, 11.787], [5.372, 8.428, 16.409], [2.482, 4.214, 18.015], [8.054, 1.423, 14.685], [9.027, 2.569, 15.582], [2.722, 0.246, 15.009], [7.006, 7.822, 16.234], [4.583, 6.342, 19.411], [9.505, 9.408, 18.021], [4.524, 3.972, 16.618], [1.463, 6.533, 16.926], [3.891, 7.88, 18.758], [8.091, 2.572, 17.068], [0.799, 4.326, 20.134], [5.986, 0.181, 11.842], [8.209, 6.495, 12.058], [2.068, 2.208, 12.435], [1.796, 4.619, 15.208], [8.69, 0.371, 13.476], [10.293, 8.356, 15.188]]}, "structure_after_r2SCAN": {"cell_angstrom": [10.5, 10.5, 29.0], "elements": "O Si Si O Si Si O O O O O O O O Si Si O Si O O Si O Si O O O O O O O O O Si Si Si Si O Si O O O O O O O O O Si Si Si O O Si O Si Si Si O O Si O Si O O O O O O O O Si O O O O Hf O Hf Hf O O Hf O O Hf O O O O O O O O O Hf O O O O Hf Hf O Hf Hf Hf O O Hf O Hf O O Hf Hf Hf O Hf O Hf Hf O Hf O O O O O O O O O O O O Hf O O Hf O O Hf Hf O O Sr O O Ge O O Ge Sr O O O O O Ge O O Ge O O O Ge Ge", "tags": "0011110101001001111010101000011110000011100111111000010001011110000010012121122121112112222211121212122112222122222112121111111221211112222112121111111111111111111111", "positions_angstrom": [[3.792, 8.636, 7.59], [7.759, 6.128, 5.857], [9.748, 1.152, 9.366], [5.419, 9.061, 12.309], [10.46, 8.745, 8.818], [2.094, 9.366, 10.91], [2.529, 9.743, 5.661], [4.014, 5.168, 9.779], [0.84, 8.974, 7.464], [9.594, 7.418, 8.78], [9.82, 1.981, 7.992], [0.315, 0.647, 5.972], [0.933, 8.641, 10.102], [5.934, 2.507, 5.566], [5.158, 8.145, 8.331], [7.501, 2.564, 11.067], [1.321, 9.404, 15.922], [3.2, 1.056, 9.012], [4.339, 1.07, 12.259], [5.305, 6.587, 7.949], [0.894, 1.283, 11.891], [7.894, 6.068, 7.468], [4.876, 5.108, 11.148], [7.062, 10.428, 5.521], [6.379, 2.746, 9.872], [6.581, 5.103, 5.409], [7.075, 1.338, 7.719], [5.059, 8.904, 5.283], [7.426, 7.683, 5.448], [5.051, 8.15, 9.925], [2.986, 8.252, 11.627], [6.123, 0.19, 10.1], [7.997, 5.282, 11.178], [0.003, 4.905, 5.996], [1.467, 10.311, 6.745], [2.9, 5.617, 5.79], [6.392, 8.9, 7.588], [5.436, 4.038, 5.874], [4.31, 3.803, 11.958], [4.722, 6.482, 12.052], [8.565, 1.599, 10.333], [0.161, 3.307, 5.842], [8.515, 2.015, 5.67], [6.416, 5.186, 10.75], [1.494, 10.279, 12.131], [0.576, 1.4, 10.305], [3.167, 2.287, 10.086], [7.347, 2.353, 18.025], [6.084, 1.399, 8.993], [7.073, 1.446, 6.1], [10.377, 5.223, 7.595], [4.625, 1.343, 8.298], [3.629, 8.592, 5.954], [8.832, 5.112, 9.784], [6.535, 8.962, 5.95], [9.963, 1.967, 6.372], [4.356, 5.309, 8.214], [10.09, 1.428, 12.818], [9.2, 5.596, 5.274], [3.553, 2.384, 11.663], [3.059, 10.227, 9.937], [4.559, 7.993, 11.448], [9.565, 10.083, 9.029], [1.372, 5.433, 5.322], [4.016, 4.548, 5.203], [2.956, 5.472, 7.415], [5.168, 4.098, 7.489], [2.117, 0.875, 7.819], [9.367, 9.509, 14.258], [3.246, 7.139, 5.382], [9.157, 5.873, 8.447], [6.78, 1.831, 12.305], [4.616, 7.885, 23.735], [0.41, 2.16, 15.933], [1.119, 10.699, 23.69], [3.445, 5.601, 16.32], [4.748, 1.398, 19.652], [1.118, 4.079, 22.2], [4.619, 9.331, 22.213], [9.825, 7.602, 16.448], [6.37, 5.494, 21.719], [2.948, 5.544, 19.696], [10.537, 4.682, 17.587], [4.54, 9.389, 20.122], [4.617, 4.078, 22.202], [0.43, 7.122, 14.188], [3.062, 9.59, 18.05], [6.37, 10.744, 21.729], [1.117, 5.445, 23.675], [8.116, 10.698, 23.69], [8.12, 5.446, 23.675], [2.868, 5.493, 21.719], [8.229, 4.373, 20.144], [7.933, 1.477, 19.309], [1.172, 8.422, 17.856], [8.115, 2.641, 23.731], [9.492, 4.382, 14.926], [8.115, 7.886, 23.734], [3.082, 2.101, 16.731], [6.367, 6.741, 23.305], [0.352, 5.683, 15.611], [4.616, 2.639, 23.733], [1.118, 9.333, 22.216], [2.925, 0.415, 19.649], [6.28, 10.658, 19.458], [2.869, 2.964, 21.918], [9.868, 8.218, 21.924], [8.118, 9.332, 22.214], [9.867, 10.745, 21.734], [6.441, 5.266, 19.597], [6.367, 8.218, 21.922], [2.867, 10.745, 21.731], [9.867, 6.74, 23.305], [9.866, 1.497, 23.314], [2.867, 6.74, 23.305], [1.11, 9.855, 19.989], [9.844, 5.382, 19.368], [1.118, 2.641, 23.73], [9.773, 0.341, 19.557], [6.367, 1.494, 23.312], [5.904, 9.098, 18.12], [8.456, 8.153, 17.952], [7.613, 10.086, 12.578], [4.539, 4.268, 20.048], [10.572, 1.897, 18.794], [2.547, 2.254, 19.12], [8.05, 9.428, 19.899], [9.867, 2.966, 21.92], [4.622, 10.697, 23.687], [4.445, 7.484, 16.856], [4.619, 5.444, 23.676], [2.572, 7.448, 19.184], [10.222, 7.297, 18.961], [6.418, 3.592, 18.513], [1.272, 2.918, 17.592], [9.868, 5.493, 21.718], [6.366, 2.965, 21.919], [8.116, 4.08, 22.201], [2.868, 8.219, 21.923], [6.172, 1.308, 17.584], [4.369, 2.896, 18.035], [2.868, 1.496, 23.313], [7.814, 6.41, 18.675], [1.118, 7.885, 23.734], [7.4, 7.897, 13.577], [5.047, 9.742, 15.149], [8.24, 3.79, 11.785], [5.655, 8.744, 16.345], [2.807, 4.533, 17.961], [8.267, 1.587, 14.767], [9.322, 2.769, 15.528], [3.001, 0.551, 14.912], [7.288, 8.132, 16.181], [4.9, 6.666, 19.359], [9.853, 9.686, 17.939], [4.856, 4.314, 16.596], [1.764, 6.796, 16.825], [4.209, 8.207, 18.69], [8.439, 2.9, 17.043], [1.123, 4.659, 20.081], [5.988, 0.26, 11.878], [8.322, 6.498, 12.089], [2.072, 2.295, 12.412], [2.065, 4.774, 15.22], [8.759, 0.516, 13.502], [10.57, 8.565, 15.063]]}, "run_times": ["melt and quench of 2 cells with the learned potential PET-MAD, 64 runs (166 atoms): 2,012 to 7,295 s each on 4 vCPUs (AMD EPYC, Intel Xeon).", "r²SCAN relaxation, 128 runs (166 atoms): 103 to 1,021 s each on 16 vCPUs (AMD EPYC, Intel Xeon).", "HSE06 single point, 4 runs (166 atoms): 735 to 802 s each on 16 vCPUs (AMD EPYC, Intel Xeon)."]}